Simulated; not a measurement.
{"formula": "Ba3Cu2Sc2O5S2", "space_group": "I4/mmm", "property": "relaxed structure and formation energy", "method": {"name": "r²SCAN", "program": "dft", "known_error": "On oxides and halides in our tests, it missed measured formation enthalpies by 0.07 eV per atom and volumes by 1% on average. Its competing phases and elements may have used any of our builds. Put on one zero, their energies agreed within 0.13 meV per atom in nine of ten, but about one magnetic run in fifty ended in another state."}, "notes": ["A learned potential took the relaxation's first steps, and DFT finished it. No distortion of lower symmetry was looked for, except any that an order of spins or orbitals brings, so the crystal may be unstable against one.", "The hull is built from a list of measured and predicted phases of these elements, in the same method. Most of those were relaxed by a learned potential and then loosely by DFT, which in a few left the potential's cell as it was.", "In our tests the cohesive energies of 22 transition metals missed by 0.4 eV per atom on average, and a compound carries its elements' errors in proportion.", "A label such as Ba1 counts that element's sites, in the structure's order.", "Our list of phases has no other structure of this formula, so none was compared.", "r²SCAN puts Cu's and Ag's filled d levels too high, so such a compound's gap is typically 0.8 to 1.5 eV too narrow, and can close."], "values": {"formation_energy_eV_per_atom": -2.644, "energy_above_hull_meV_per_atom": 27, "cohesive_energy_eV_per_atom": 5.65, "band_gap_eV": 2.02, "gap_is_direct": true, "least_direct_gap_eV": 2.02, "density_g_per_cm3": 5.51, "volume_Å3_per_atom": 16.66, "magnetic_order": "none", "dimensions_of_bonding": 3, "is_polar": false, "nearest_neighbours_Å": {"Sc–O": 1.98, "Cu–S": 2.43, "Ba–O": 2.69}, "neighbours": {"Ba1": "12 O (4 at 2.92 and 8 at 3.07 Å) [BaO₁₂ cuboctahedron]", "Ba2": "4 O at 2.69 Å and 4 S at 3.31 Å", "Cu": "4 S at 2.43 Å and 4 Cu at 2.92 Å [CuS₄ tetrahedron, angles 106 to 117°]", "Sc": "5 O (1 at 1.98 and 4 at 2.09 Å) [ScO₅ square pyramid]", "O1": "2 Sc at 1.98 Å (180° apart) and 4 Ba at 2.92 Å", "O2": "2 Sc at 2.09 Å (164° apart) and 4 Ba (2 at 2.69 and 2 at 3.07 Å)", "S": "4 Cu at 2.43 Å and 4 Ba at 3.31 Å"}, "shortest_distances_of_other_pairs_Å": {"Ba–Cu": 3.5, "Ba–Sc": 3.53, "Sc–Sc": 3.97, "Ba–Ba": 3.99}, "lowest_mixture_of_other_formulas": [{"formula": "BaSc2O4", "space_group": "C2/c", "share_of_atoms": 0.5, "formation_energy_eV_per_atom": -3.602, "structure_is_from": "the Materials Project"}, {"formula": "BaS", "space_group": "Fm-3m", "share_of_atoms": 0.25, "formation_energy_eV_per_atom": -2.428, "structure_is_from": "the Materials Project"}, {"formula": "Cu", "share_of_atoms": 0.143}, {"formula": "BaSO4", "space_group": "Pnma", "share_of_atoms": 0.107, "formation_energy_eV_per_atom": -2.453, "structure_is_from": "the Materials Project"}], "energy_above_that_mixture_meV_per_atom": 27}, "measured": ["Measured: band gap 3.24 eV (powder, diffuse reflectance).", "Measured: band gap 3.27 eV (powder, diffuse reflectance)."], "structure": {"cell": {"a": 4.136, "c": 27.257}, "sites": [["Ba", "2a", 0, 0, 0], ["Ba", "4e", 0, 0, 0.1462], ["Cu", "4d", 0, 0.5, 0.25], ["Sc", "4e", 0, 0, 0.4272], ["O", "2b", 0, 0, 0.5], ["O", "8g", 0, 0.5, 0.0832], ["S", "4e", 0, 0, 0.2969]], "relaxed_in": "r²SCAN", "before_relaxation": {"source": "a calculated one from the Open Quantum Materials Database", "space_group": "I4/mmm", "cell": {"a": 4.153, "c": 27.042}, "sites": [["Ba", "2a", 0, 0, 0], ["Ba", "4e", 0, 0, 0.1478], ["Cu", "4d", 0, 0.5, 0.25], ["Sc", "4e", 0, 0, 0.4261], ["O", "2b", 0, 0, 0.5], ["O", "8g", 0, 0.5, 0.0841], ["S", "4e", 0, 0, 0.2971]]}}, "notes_on_the_results": {"notes": ["Through its 12 O, Ba1 shares faces with 6 Ba and 8 Sc, and corners with 12 Ba. Through its 4 O and 4 S, Ba2 shares faces with 5 Ba, edges with 4 Cu and 4 Sc, and corners with 8 Ba and 8 Cu. Through its 4 S, Cu shares edges with 4 Ba and 4 Cu, and corners with 8 Ba and 4 Cu (Cu–S–Cu 117°). Through its 5 O, Sc shares faces with 4 Ba, edges with 4 Ba, and corners with 5 Sc (Sc–O–Sc 164 to 180°).", "The formation energy is relative to bcc Ba, fcc Cu, hcp Sc (ferromagnetic in r²SCAN, unlike the real metal; the moments lower that metal by about 40 meV per Sc atom), O₂ molecules and orthorhombic S₈.", "No moments survive from a start with parallel spins.", "The band gap is direct, at the zone-boundary point k = (0, 0, 1). The valence bands are as high at Γ, to within 0.01 eV. Here k is in the reciprocal axes of the conventional cell."]}, "run_times": {"relaxation_and_ground_state": ["The learned potential PET-MAD, first guess at the structure, which DFT may not use (14 atoms): 18 s on 4 vCPUs (AMD EPYC).", "r²SCAN single point, 2 runs (14 atoms): 14 s (49 k-points, spin-polarised) and 17 s (243 k-points) on 4 vCPUs (AMD EPYC).", "r²SCAN relaxation (14 atoms, 49 k-points, 6 steps): 19 s on 4 vCPUs (AMD EPYC).", "r²SCAN single point with band energies, 2 runs (14 atoms, 49 k-points): 8 s (bands at 6 k-points) and 18 s (bands at 45 k-points) on 4 vCPUs (AMD EPYC).", "Together these used 6.3 vCPU-minutes."]}}